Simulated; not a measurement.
{"formula": "RbCr5Se8", "space_group": "C2/m", "property": "lattice thermal conductivity", "of": {"temperature_K": 600}, "method": {"name": "the phonons' Boltzmann equation with three-phonon, four-phonon and isotope scattering but none by spins, and wave-like tunnelling between branches, on forces from r²SCAN", "program": "The DFT code, phono3py 4.13 and FourPhonon 1.3, with our own scripts for the force constants", "known_error": "In our test of r²SCAN near 300 K on 7 crystals with such strongly damped phonons, it was typically a factor of 1.4 from the measured value, and mostly too low. None of those was a metal or a magnet, or held hydrogen."}, "notes": ["The crystal is taken as perfectly ordered, and any mixing of its elements on one kind of site, as in a solid solution, would usually lower the conductivity, and greatly if their masses differ widely.", "The conductivity is a mean over directions, for the perfect lattice as it is at 0 K, whether or not that survives to this temperature.", "The forces are those of the ferromagnetic state that was calculated, at 0 K. Heat that the spins carry is left out, and so is their scattering of phonons. That scattering would lower the lattice's part, above all where the spins are disordered. In our test at 300 K, MnF₂, MnO and MnTe, and NiO and Fe₂O₃ with a U, came out at 0.7 to 1.4 times their measured conductivities, but Cr₂O₃ at 3.4 times.", "The strongest bonds set the cubic forces' share, which says little of a loosely held atom.", "The carriers' medians are weighted by the heat that each mode carries, and that of the free path needn't be the product of the other two. These medians follow whichever modes still carry the heat, so more scattering can raise them.", "The carriers' speed along a direction is only its part that way, and the figures that name no direction are of the mean.", "Branches are counted from the lowest at each wavevector.", "The phonons' mesh has 630 wavevectors, and a listed mode's share of the heat is that of all its equivalent wavevectors together. The modes nearest Γ also stand for the longer waves that the mesh misses, so their shares, and those of the lowest frequencies, depend on the mesh. The four-phonon rates are sampled at random, so the lifetime and share of a mode that is scattered mostly that way can be far off.", "Tunnelling between branches is in the conductivity, and is left out of the shares of the heat and of the medians.", "The heat capacity and the diffusivity too are the vibrations' alone.", "Wavevectors q are in the reciprocal axes of the conventional cell.", "The remaining notes are on the crystal's structure and ground state.", "r²SCAN can choose the wrong magnetic order, or give one to a crystal that really has none."], "caution": "Some of these results are doubtful; see the notes after them.", "values": {"conductivity_W_per_m_K": 1.2, "conductivity_by_axis_W_per_m_K": {"a": 0.96, "b": 1.9, "c": 0.75}, "principal_conductivities_W_per_m_K": [0.73, 1.0, 1.9], "isotopically_pure_conductivity_W_per_m_K": 1.2, "conductivity_in_100_nm_grains_W_per_m_K": 1.1, "conductivity_by_axis_within_one_100_nm_grain_W_per_m_K": {"a": 0.81, "b": 1.8, "c": 0.61}, "frequency_below_which_heat_is_carried_in_100_nm_grains_cm-1": {"50%": 75, "90%": 154}, "percent_of_heat_by_the_lowest_three_branches_in_100_nm_grains": 42, "lattice_thermal_diffusivity_mm2_per_s": 0.67, "isochoric_heat_capacity_MJ_per_m3_K": 1.85, "heat_carriers": {"median_free_path_nm": 5.3, "median_speed_km_per_s": 1.9, "median_lifetime_ps": 3.0, "percent_of_heat_capacity_that_carries_half_the_heat": 2.0}, "heat_carriers_along_the_best_direction": {"median_speed_km_per_s": 1.5, "median_lifetime_ps": 2.3, "percent_of_heat_capacity_that_carries_half_the_heat": 3.2}, "heat_carriers_along_the_worst_direction": {"median_speed_km_per_s": 1.3, "median_lifetime_ps": 7.3, "percent_of_heat_capacity_that_carries_half_the_heat": 0.21}, "frequency_below_which_heat_is_carried_cm-1": {"50%": 64, "90%": 142}, "percent_of_heat_by_frequency_cm-1": {"0 to 25": 21, "25 to 50": 24, "50 to 75": 11, "75 to 100": 20, "100 to 125": 11, "125 to 150": 4, "150 to 175": 2, "175 to 200": 2, "200 to 225": 0, "225 to 250": 2, "over 250": 3}, "percent_of_heat_by_branch": {"1": 15, "2": 18, "3": 16, "4": 4, "5": 4, "6": 4, "7 to 42": 38}, "modes_that_carry_the_most_heat": [{"branch": 3, "at": "q = (0, 0, 1/7)", "equivalent_wavevectors": 2, "frequency_cm-1": 22, "speed_km_per_s": 4.2, "lifetime_ps": 22, "percent_of_heat": 2.5}, {"branch": 2, "at": "q = (0, 1/15, 1/7)", "equivalent_wavevectors": 4, "frequency_cm-1": 21, "speed_km_per_s": 2.6, "lifetime_ps": 26, "percent_of_heat": 2.2}, {"branch": 3, "at": "q = (1/3, 0, 0)", "equivalent_wavevectors": 2, "frequency_cm-1": 26, "speed_km_per_s": 4.1, "lifetime_ps": 16, "percent_of_heat": 2.0}, {"branch": 3, "at": "q = (1/3, 0, −1/7)", "equivalent_wavevectors": 2, "frequency_cm-1": 26, "speed_km_per_s": 3.6, "lifetime_ps": 18, "percent_of_heat": 1.8}, {"branch": 1, "at": "q = (0, 1/15, 1/7)", "equivalent_wavevectors": 4, "frequency_cm-1": 18, "speed_km_per_s": 2.2, "lifetime_ps": 26, "percent_of_heat": 1.6}, {"branch": 2, "at": "q = (1/3, 1/15, 0)", "equivalent_wavevectors": 4, "frequency_cm-1": 22, "speed_km_per_s": 2.5, "lifetime_ps": 19, "percent_of_heat": 1.6}, {"branch": 3, "at": "q = (0, 1/15, 0)", "equivalent_wavevectors": 2, "frequency_cm-1": 28, "speed_km_per_s": 4.6, "lifetime_ps": 9.1, "percent_of_heat": 1.6}, {"branch": 3, "at": "q = (0, 1/15, 1/7)", "equivalent_wavevectors": 4, "frequency_cm-1": 35, "speed_km_per_s": 4.3, "lifetime_ps": 5.6, "percent_of_heat": 1.3}], "heat_capacity_weighted_anharmonic_linewidth_percent_of_frequency": 4.2, "that_linewidth_without_four_phonon_scattering_percent": 2.4, "cubic_forces_at_classical_thermal_displacements_percent_of_harmonic": 24, "four_phonon_percent_of_heat_carrying_phonons_scattering": 23, "tunnelling_percent_of_conductivity": 17}, "structure": {"cell": {"a": 18.975, "b": 3.683, "c": 9.157, "beta": 105.06}, "sites": [["Rb", "2a", 0, 0, 0], ["Cr", "2d", 0, 0.5, 0.5], ["Cr", "4i", 0.1586, 0, 0.4777], ["Cr", "4i", 0.2046, 0, 0.8343], ["Se", "4i", 0.0758, 0, 0.6517], ["Se", "4i", 0.2614, 0, 0.3431], ["Se", "4i", 0.3291, 0, 0.0115], ["Se", "4i", 0.4143, 0, 0.6719]], "relaxed_in": "r²SCAN", "starting_structure": "a calculated one from the Materials Project"}, "ground_state": {"method": "r²SCAN", "program": "dft", "energy_above_hull_meV_per_atom": 0, "magnetic_order": "ferromagnetic"}, "notes_on_the_results": {"notes": ["The force constants were fitted to the forces in 100 randomly displaced supercells, without the long-range forces of Born charges, which couldn't be calculated.", "The direction of the lowest principal value lies 14° from c.", "The conductivity would be 37% higher without four-phonon scattering, and unchanged in the relaxation-time approximation.", "Our own correction for the longest sound waves, which phono3py's mesh samples poorly, gives 9% of the conductivity.", "The grains' walls are taken to scatter every phonon. The conductivity in grains includes 0.21 W/(m K) of tunnelling, which was calculated again with the walls' scattering added to the modes' widths. The values by axis within one grain include tunnelling.", "Tunnelling isn't calculated again for the mean values without four-phonon scattering and with one isotope of each element, but is held at 0.21 W/(m K).", "By the fitted force constants, the lowest optical mode at Γ is 44 cm⁻¹, moving the atoms mostly along a, with 87% of its kinetic energy on Rb; and the lowest mode of the waves that double the cell, at q = (1/2, 1/2, 0), is 27 cm⁻¹, moving the atoms mostly along a, with 100% of its kinetic energy on Rb. Under 40 cm⁻¹ the fit can be off by tens of cm⁻¹, and can hide a weak instability. A mode can be low because its atoms are heavy, so these shares needn't show which atom is held most loosely.", "At 600 K its phonons are strongly damped. Heat then also shifts their frequencies, which is left out, and can change the value by a third or more.", "A separate calculation of its harmonic spectrum, by frozen waves, found no imaginary mode at its own wavevectors.", "The remaining notes are on the crystal's structure and ground state.", "The gap depends on the magnetic order: on the k-points of the final runs in r²SCAN, an order with opposed spins at +2.3 meV per Cr has a gap about 0.4 eV wider than the given order's.", "Without a U, the gap in r²SCAN of a compound with moments on an open d shell can be several times too narrow."]}, "run_times": {"this_property": ["Drawing of randomly displaced supercells: 2 s on 4 vCPUs (AMD EPYC).", "r²SCAN single point, 104 runs (spin-polarised): from 21 s (42 atoms, 2×2×2 k-mesh) to 2.6 min (70 atoms, 18 k-points) on 16 vCPUs (AMD EPYC), summing to 81 min.", "PBEsol+U single point, 12 runs (14 atoms, spin-polarised): from 11 s (25 k-points, light settings) to 40 s (36 k-points) on 4 vCPUs (AMD EPYC), summing to 4.6 min.", "PBEsol+U single point (14 atoms, 360 k-points, spin-polarised): 32 s on 16 vCPUs (AMD EPYC).", "PBEsol+U search for the lowest filling of the orbitals, 2 runs (14 atoms, 10 k-points, spin-polarised, light settings): 13 to 18 s each on 4 vCPUs (AMD EPYC).", "PBEsol+U relaxation, 2 runs (14 atoms, spin-polarised): 17 s (144 k-points, 2 steps) and 22 s (80 k-points, 5 steps) on 16 vCPUs (AMD EPYC).", "PBEsol+U single point with band energies, 4 runs (14 atoms, 360 k-points, spin-polarised): from 33 s (bands at 11 k-points) to 54 s (bands at 228 k-points) on 16 vCPUs (AMD EPYC), summing to 2.7 min.", "phono3py and FourPhonon, phonon Boltzmann transport with three-phonon scattering and randomly sampled four-phonon processes, after a fit of force constants to given forces (14 atoms, 630 three-phonon q-points): 11 min on 16 vCPUs (Intel Xeon).", "Together these used 26 vCPU-hours."]}}